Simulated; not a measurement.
{"formula": "CaGe2S4", "space_group": "Pnma", "property": "refractive index and optical absorption", "method": {"name": "r²SCAN by independent particles, moved to HSE06's gap, without excitons, local fields, phonons or spin–orbit coupling", "program": "dft", "known_error": "In our tests on 54 crystals with direct gaps over 1.2 eV, it missed the refractive index measured below the gap by 3% on average, while Abbe numbers were about a quarter too high, and absorption near the edge was often only half the measured."}, "notes": ["The onsets share the error of HSE06's gap. In our tests on 150 semiconductors to which it gave 1 to 4 eV, HSE06 missed the measured gap by 0.3 eV on average, and was up to about 1 eV too narrow in ionic ones.", "Coordinates of k are in the reciprocal axes of the conventional cell.", "The remaining notes are on the crystal's structure and ground state.", "The gap in r²SCAN is typically 20 to 30% too narrow, by our tests."], "structure": {"cell": {"a": 13.712, "b": 7.976, "c": 6.215}, "sites": [["Ca", "4c", 0.2297, 0.25, 0.4836], ["Ge", "4a", 0, 0, 0], ["Ge", "4c", 0.4136, 0.25, 0.9038], ["S", "4c", 0.0624, 0.25, 0.7423], ["S", "4c", 0.4119, 0.25, 0.2574], ["S", "8d", 0.1612, 0.5313, 0.2523]], "relaxed_in": "r²SCAN", "starting_structure": "a calculated one from the Alexandria database"}, "values": {"refractive_index_at_long_wavelengths": 2.52, "electronic_permittivity": 6.34, "refractive_index_at_589_nm": 2.73, "refractive_index_at_589_nm_by_polarisation": {"along a": 2.66, "along b": 2.71, "along c": 2.81}, "birefringence_at_long_wavelengths": 0.128, "birefringence_at_589_nm": 0.146, "abbe_number": null, "onset_of_direct_absorption_at_1_per_μm_eV": 2.57, "onset_above_band_gap_eV": 0.36, "onset_of_direct_absorption_at_10_per_μm_eV": 2.94, "direct_absorption_at_589_nm_per_μm": 0, "efficiency_of_an_ideal_solar_cell_0.5_μm_thick_by_direct_absorption_percent": 9.6}, "ground_state": {"method": "r²SCAN", "program": "dft", "energy_above_hull_meV_per_atom": 59, "magnetic_order": "none"}, "notes_on_the_results": {"notes": ["Every transition is moved up by 0.57 eV, which makes the least direct gap 2.50 eV, as in HSE06. The band gap in HSE06 is 2.21 eV, and without phonons nothing is absorbed between the two.", "The transition across r²SCAN's least direct gap, at a point near k = (0, 0, 0.23), is weak: its Kane energy 2|p|²/m is 0.04 eV, as a mean over polarisations (0.00 along a, 0.11 along b and 0.00 along c). The first transition at that point whose mean Kane energy is 1 eV or more lies 1.60 eV higher.", "Some polarisation reaches 1 per μm at 2.52 eV, and at 2.77 eV all of them do, a spread of 0.24 eV. By axis, it is first reached at 2.57 eV along a, 2.52 eV along b and 2.77 eV along c.", "Up to 9 eV, the mean ε₂, smoothed by 0.1 eV, has peaks of 2.4 at 3.1 eV, 10 at 4.6 eV, 10 at 5.2 eV and 7.4 at 7.1 eV.", "The mean index rises by 0.2758 from 656 to 486 nm, for an Abbe number of 6.3, which doesn't count, since the crystal absorbs at or near those wavelengths.", "Sunlight (AM1.5G) offers 10.4 mA/cm² above the band gap of 2.21 eV, of which a film 500 nm thick on a mirror, with no reflection at its front, absorbs 5.5 by direct transitions. With only the radiative loss of a perfect absorber with that gap, a film's efficiency would be 9.6%."]}, "run_times": {"this_property": ["HSE06 single point with band energies (28 atoms, 18 k-points, bands at 9 k-points): 30 s on 32 vCPUs (AMD EPYC).", "r²SCAN single point with independent-particle optics (28 atoms, 24 k-points, 12-point k-mesh for the optics, 268 bands, k·p interpolation between the k-points): 2.0 min on 4 vCPUs (AMD EPYC).", "r²SCAN single point with independent-particle optics (28 atoms, 24 k-points, 1 k-point for the optics, 68 empty bands): 39 s on 4 vCPUs (AMD EPYC).", "Together these used 26 vCPU-minutes."]}}